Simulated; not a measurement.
{"formula": "YPSe3S", "space_group": "P-1", "property": "point defect", "of": {"defect": "Br on Se's site", "site": ["Se", "2i", 0.4276, 0.2614, 0.3846]}, "method": {"name": "r²SCAN+rVV10 supercell at one k-point, searched from several starting structures in PBEsol, corrected for its size, and set against HSE06's band edges", "program": "VASP 6.6.1, with our DFT code for the band edges and the permittivity, and pydefect 0.10.1 for the correction"}, "notes": ["Br₂ is taken as no richer than at 1000 K and 1 bar, and all else is at 0 K.", "The remaining notes are on the crystal's structure and ground state.", "The gap in r²SCAN+rVV10 is typically 20 to 30% too narrow, by our tests."], "caution": "Some of these results are doubtful; see the notes after them.", "structure": {"cell": {"a": 6.664, "b": 6.819, "c": 7.162, "alpha": 84.92, "beta": 88.39, "gamma": 80.21}, "sites": [["Y", "2i", 0.2122, 0.1963, 0.0662], ["P", "2i", 0.3076, 0.7704, 0.7986], ["Se", "2i", 0.0753, 0.0421, 0.7341], ["Se", "2i", 0.1225, 0.533, 0.7679], ["Se", "2i", 0.4276, 0.2614, 0.3846], ["S", "2i", 0.3949, 0.7772, 0.0727]], "relaxed_in": "r²SCAN+rVV10", "starting_structure": "a calculated one from the Open Quantum Materials Database"}, "values": {"host_band_gap_eV": 2.15, "stable_charges": [1, 0, -1], "transition_levels": [{"charges": "+1/0", "above_valence_band_eV": 1.18, "below_conduction_band_eV": 0.97}, {"charges": "0/-1", "above_valence_band_eV": 1.37, "below_conduction_band_eV": 0.78}], "formation_energy_with_fermi_level_at_valence_band_top_eV": {"+1": 0.0, "0": 1.18, "-1": 2.55}, "formation_energy_with_fermi_level_in_mid_gap_eV": 1.07, "growth_for_these_energies": {"favours_the_defect": "most", "chemical_potentials_from_elements_at_0_K_eV": {"Br": -1.08, "Se": -0.16}, "in_equilibrium_with": ["the phases into which the crystal would decompose, in its place", "Br₂ gas at 1000 K and 1 bar", "solid YPSe₄ (structure by analogy)", "solid YPS₄ from the Materials Project", "solid PSe from the Materials Project", "solid YSBr (structure by analogy)"]}, "unpaired_electrons": {"+1": 0, "0": 1, "-1": 0}, "capture_of_a_carrier": {"charge_before": 0, "captures": "hole", "zero_phonon_line_eV": 1.18, "relaxation_energy_eV": 0.64, "mean_phonon_energy_meV": 17, "huang_rhys_factor": 36.4, "classical_barrier_to_nonradiative_capture_eV": 0.12, "emission_peak_if_radiative_eV": 0.54, "emission_width_at_300_K_eV": 0.43}}, "ground_state": {"method": "r²SCAN+rVV10", "program": "our DFT code", "energy_above_hull_meV_per_atom": 15, "magnetic_order": "none"}, "notes_on_the_results": {"notes": ["Charges from +1 to −1 were calculated, in a supercell of 48 atoms whose images lie 11.0 Å apart. There, at one mean-value k-point, away from Γ, VASP relaxed twelve defect structures with PBEsol, and then, with r²SCAN+rVV10, the best at each charge that the defect held. A relaxation stops, often at its first step in the second functional, once it is predicted to gain under 4 meV more in the first or 8 meV in the second, and that gain is counted. One that runs out of steps may have up to 50 meV left. The size correction (after Kumagai and Oba) uses a static permittivity of 5.5 to 10.8 by axis. Of three sites it is on the one that is lowest at a charge of +1, by 0.12 and 0.12 eV in PBEsol. Its other charges were started only there, and on another site its levels may differ.", "Aligned by the mean electrostatic potential, HSE06's valence-band top lies 0.30 eV below r²SCAN+rVV10's, and its conduction-band bottom 0.27 eV above r²SCAN+rVV10's, whose gap is 1.58 eV with the supercell's settings. Unless it is said below, a deep level stays put while those edges move, so its depth changes by that edge's shift.", "At a charge of +1, it has 1 P at 2.31 Å and 1 Y at 2.95 Å, where Se had 1 P at 2.16 Å and 1 Y at 2.83 Å. At a charge of 0, with one unpaired electron and 79% of the atoms' spin on one P, one Br and two Se, it has 1 P at 2.69 Å and 1 Y at 2.76 Å, where Se had 1 P at 2.16 Å and 1 Y at 2.83 Å, and lies 0.4 Å off the site. At a charge of −1, it has 1 Y at 2.66 Å and 1 P at 2.96 Å, where Se had 1 P at 2.16 Å and 1 Y at 2.83 Å, and lies 0.7 Å off the site.", "These energies put the crystal 15 meV per atom above its competing phases of other formulas, which is within the functional's error, so it is taken as level with them, which narrows the chemical potentials' range or fixes them.", "At a charge of 0 the defect can capture a hole from the valence-band top, which frees 1.18 eV. The atoms then move, by 5.3 amu^½ Å in mass-weighted distance, and give 0.64 eV to phonons, so the emission peaks at 0.54 eV. Of that relaxation, 0.07 eV is the correction for the cell's size, mostly for the ions' polarisation beyond it. The motion and its forces are only those within the cell. By the forces that set off that motion, the phonons' mean energy is 17 meV, and so the Huang–Rhys factor is 36. That makes the band 0.25 eV wide at half its height in the cold, and 0.43 eV at 300 K. The two states' parabolas cross 0.12 eV up, which is the classical barrier to capture without light. Any error in HSE06's gap passes into these energies. Stiff modes rule the phonons' mean energy, so the Huang–Rhys factor is a lower bound. The hole is taken from its band's edge, though by this method it first traps itself in this crystal, by 0.25 eV, which would lower the zero-phonon line by as much. In our tests in GaN, this method's emission peaks were 0.15 to 0.9 eV too low.", "The charge 0 is stable by only 0.10 eV, which is within this method's error, so it may not be stable at all. Only the nearest neighbours are listed, so longer bonds may be left out.", "The remaining notes are on the crystal's structure and ground state.", "Another structure of this formula, one from OQMD in space group P-1 too but with its atoms arranged differently, lies 13 meV per atom below the crystal."], "on_the_method": {"known_error": "Twenty donors' levels were 0.15 eV from measured ones on average, but the seven deeper than 0.1 eV were 0.4 off and the worst 1.4; formation energies were 0.5 eV off for Schottky and Frenkel pairs, nearly all in halides, and a like calculation of neutral oxygen vacancies was 0.8 eV off."}}, "run_times": {"this_property": ["Our DFT code, r²SCAN single point (12 atoms, 36 k-points): 11 s on 4 vCPUs (AMD EPYC).", "Our DFT code, r²SCAN single point (12 atoms, 140 k-points): 12 s on 16 vCPUs (AMD EPYC).", "Our DFT code, r²SCAN single point with band energies, 2 runs (12 atoms, 36 k-points): 9 s (bands at 66 k-points) and 17 s (bands at 126 k-points) on 16 vCPUs (AMD EPYC).", "Our DFT code, r²SCAN single point with band energies, 3 runs (12 atoms): from 16 s (60 k-points, bands at 4 k-points) to 18 s (36 k-points, bands at 15 k-points) on 4 vCPUs (AMD EPYC), summing to 51 s.", "Our DFT code, HSE06 single point with band energies (12 atoms, 36 k-points, bands at 5 k-points): 3.5 min on 16 vCPUs (AMD EPYC).", "Our DFT code, r²SCAN DFPT Γ-point phonons, permittivity and Born charges with their ground state (12 atoms, 48 k-points, further k-points of its own for the field's response): 71 s on 16 vCPUs (Intel Xeon).", "pydefect, finite-size charge corrections, 13 runs: 2 to 3 s each on 4 vCPUs (AMD EPYC), summing to 38 s.", "Its runs, timed or not, include those on the perfect crystal, and any on an element, but not those behind its hull of competing phases."]}}